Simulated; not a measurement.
{"formula": "BaZn3(BO3)2F2", "space_group": "P-3", "property": "band gap", "method": {"name": "HSE06, without phonons or spin–orbit coupling, but for the values that name the coupling", "program": "dft"}, "notes": ["HSE06's band edges were sought on its k-mesh, at points where the ground state's bands lie at or near their edges, and where its own levels pointed to a narrower gap. So a place that symmetry doesn't fix is usually taken from those bands, and is only rough.", "Coordinates of k are in the reciprocal axes of the conventional cell."], "structure": {"cell": {"a": 4.89, "c": 7.695}, "sites": [["Ba", "1a", 0, 0, 0], ["Zn", "1b", 0, 0, 0.5], ["Zn", "2d", "1/3", "2/3", 0.289], ["B", "2d", "1/3", "2/3", 0.6718], ["O", "6g", 0.0721, 0.3683, 0.67], ["F", "2d", "1/3", "2/3", 0.0318]], "relaxed_in": "r²SCAN", "starting_structure": "a calculated one from the Open Quantum Materials Database"}, "values": {"band_gap_eV": 5.68, "gap_type": "indirect", "valence_top_at": "near k = (0.2, 0.4, 0.33)", "conduction_bottom_at": "Γ", "least_direct_gap_eV": 6.0, "least_direct_gap_at": "Γ", "band_gap_with_spin_orbit_eV": 5.68}, "ground_state": {"method": "r²SCAN", "program": "dft", "energy_above_hull_meV_per_atom": 12, "band_gap_eV": 4.35, "magnetic_order": "none"}, "notes_on_the_results": {"notes": ["Spin–orbit coupling doesn't change the gap in r²SCAN on this structure, and so is taken not to change HSE06's."], "on_the_method": {"known_error": "In our tests on crystals other than halides to which it gave 4 to 6 eV, HSE06 missed 14 measured band gaps by 0.4 eV on average, nearly always too narrow, and 28 edges of absorption by as much, either way."}}, "run_times": {"this_property": ["HSE06 single point with band energies (14 atoms, 36 k-points, bands at 3 k-points): 13 s on 16 vCPUs (AMD EPYC).", "r²SCAN+SOC single point with band energies (14 atoms, 75 k-points, with a search for the band edges over many further k-points): 9 s on 16 vCPUs (AMD EPYC).", "Together these used 5.9 vCPU-minutes.", "Of these, the runs added for a study of the band edges with spin–orbit coupling (methods run: r²SCAN+SOC) used 2.4 vCPU-minutes.", "A calculation may also rest on runs that weren't added for it."]}}